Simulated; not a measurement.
{"formula": "Ba2GdInTe5", "space_group": "Cmc2_1", "property": "relaxed structure and ground state", "method": {"name": "LAK", "program": "VASP 6.6.1", "in_general": "The crystal is relaxed with density functional theory in VASP, a plane-wave PAW code, using LAK, a meta-GGA functional, with spin. DFT starts from a learned potential's guess (PET-MAD or PET-OMat) where that lies near the starting structure, and from the starting structure too where the guess goes far. A few collinear magnetic orders are tried wherever a moment survives, and the relaxation keeps the starting symmetry unless such an order lowers it. All this is at 0 K, for perfectly ordered crystals, without zero-point energy, spin–orbit coupling, a Hubbard U or long-range dispersion forces. VASP gives the energies, forces and stresses, and our own optimiser moves the atoms and the cell, with the stress corrected for the finite cutoff.", "caveats": ["Spin–orbit coupling, which is left out, may narrow this gap. In our tests on 257 tellurides, pooled over methods from PBE and r²SCAN to hybrids and G₀W₀, it took 0.2 eV off the gap in the median, and up to 0.6."]}, "caution": "Some of these results are doubtful; see the notes after them.", "values": {"volume_Å3_per_atom": 39.49, "density_g_per_cm3": 5.53, "formation_energy_eV_per_atom": -1.466, "band_gap_eV": 1.23, "least_direct_gap_eV": 1.23, "magnetic_order": "antiferromagnetic", "net_spin_moment_μB_per_formula_unit": 0.0, "largest_atomic_spin_moment_μB": 7.04}, "structure": {"cell": {"a": 4.648, "b": 20.946, "c": 14.602}, "sites": [["Ba", "4a", 0, 0.1185, 0], ["Ba", "4a", 0, 0.1299, 0.3637], ["Gd", "4a", 0, 0.2088, 0.6597], ["In", "4a", 0, 0.4423, 0.2463], ["Te", "4a", 0, 0.05, 0.6306], ["Te", "4a", 0, 0.2907, 0.0157], ["Te", "4a", 0, 0.311, 0.3125], ["Te", "4a", 0, 0.3547, 0.6787], ["Te", "4a", 0, 0.4966, 0.9149]], "relaxed_in": "LAK", "starting_structure": "a measured one from the Crystallography Open Database", "before_relaxation": {"space_group": "Cmc2_1", "cell": {"a": 4.501, "b": 20.064, "c": 14.078}, "sites": [["Ba", "4a", 0, 0.1191, 0], ["Ba", "4a", 0, 0.1308, 0.3674], ["Gd", "4a", 0, 0.2091, 0.6648], ["In", "4a", 0, 0.4442, 0.2483], ["Te", "4a", 0, 0.0499, 0.631], ["Te", "4a", 0, 0.292, 0.0218], ["Te", "4a", 0, 0.3097, 0.3166], ["Te", "4a", 0, 0.3562, 0.6818], ["Te", "4a", 0, 0.4959, 0.9207]]}}, "measured": ["The calculation began from the structure of COD 4330903 (Yin et al., Inorganic Chemistry, 2012, doi:10.1021/ic301655e)."], "notes_on_the_results": {"notes": ["Relaxed Ba₂GdInTe₅: space group Cmc2_1, 18 atoms in the primitive cell, 39.49 Å³ per atom, 5.53 g/cm³", "Neighbours: Ba1 and Ba2 have 8 Te at 3.54 to 4.24 Å [more Te from 5.08 Å]. Gd has 6 Te at 3.07 to 3.35 Å [GdTe₆ octahedron, angles 85 to 96°]. In has 4 Te (1 at 2.77, 2 at 2.88 and 1 at 2.92 Å) [InTe₄, with angles of 98, 104, 108 and 120°]. Te1 has 2 In at 2.88 Å (108° apart), 1 Gd at 3.35 Å and 2 Ba at 4.01 and 4.24 Å. Te2 has 2 Gd at 3.13 Å (96° apart) and 3 Ba at 3.62 Å. Te3 has 1 In at 2.92 Å, 2 Gd at 3.25 Å and 3 Ba (1 at 3.87 and 2 at 3.88 Å). Te4 has 1 Gd at 3.07 Å and 4 Ba (2 at 3.54 and 2 at 3.58 Å). Te5 has 1 In at 2.77 Å and 4 Ba (2 at 3.60 and 2 at 3.67 Å).", "Formation energy: −1.466 eV per atom, from bcc Ba (space group Im-3m), ferromagnetic hcp Gd (space group P6_3/mmc), tetragonal In (space group I4/mmm) and trigonal Te (space group P3_121).", "Magnetism: undecided, since the lowest states are too close to rank with confidence. One has a net moment of 7.0 μB per formula unit, and the results here are for another, which is antiferromagnetic, with no net moment. Spins are parallel out to 4.65 Å, and opposed in all of the Gd–Gd pairs at 7.85 Å and in none at 9.30 Å. The spins form alternating (001) layers, 7.3 Å apart. The moments within atomic spheres, whose radii are about 0.4 of each atom's shortest bond and so grow with it, are Gd ±7.04, Te2 ±0.03 μB.", "No state is clearly lower than this one, of those found from seven collinear starts. On the structure relaxed from parallel spins, rougher runs with fewer k-points give the states these energies in meV per Gd, by the share of Gd–Gd pairs that are opposed: all at 4.65 Å, half at 7.87 Å and half at 10.71 Å, −1.0; none at 4.65 Å, half at 7.87 Å and all at 10.71 Å, −1.0; none at 4.65 Å, half at 7.87 Å and none at 10.71 Å, −0.7; this order (none at 4.65 Å, all at 7.87 Å and none at 10.71 Å), −0.2; parallel, 0. With each relaxed and with the full k-points, this state lies 0.1 meV per Gd below parallel spins. The order that is lowest in the list has no final run to set against this one, so the pattern of the opposed spins is in doubt. The list leaves out further states, from +0.2 up.", "Band gap (LAK): 1.23 eV, direct, at Γ. Spin–orbit coupling, which is left out, may narrow this gap. In our tests on 257 tellurides, pooled over methods from PBE and r²SCAN to hybrids and G₀W₀, it took 0.2 eV off the gap in the median, and up to 0.6."], "on_the_method": {"caveats": ["The order that is lowest in the list has no final run to set against this one, so the pattern of the opposed spins is in doubt."]}}, "run_times": {"this_calculation": ["The learned potential PET-OMat, first guess at the structure, which DFT may not use (18 atoms): 18 s on 4 vCPUs (AMD EPYC).", "VASP, LAK single point, 6 runs (18 atoms, spin-polarised, light settings): from 14 min (10 k-points) to 16 min (16 k-points) on 4 vCPUs (AMD EPYC), summing to 92 min.", "VASP, LAK single point, 5 runs (36 atoms, spin-polarised, light settings): from 24 min (10 k-points) to 36 min (5 k-points) on 16 vCPUs (AMD EPYC), summing to 2.5 h.", "The learned potential PET-OMat, finite-difference Hessian to precondition DFT's relaxation, 4 runs: from 12 s to 16 s (both of those: 18 atoms) on 4 vCPUs (AMD EPYC), summing to 56 s.", "VASP, LAK relaxation, 2 runs (18 atoms, spin-polarised): 58 min (40 k-points, 4 steps) and 68 min (10 k-points, 7 steps) on 16 vCPUs (AMD EPYC).", "VASP, LAK relaxation, 2 runs (spin-polarised): 30 min (18 atoms, 40 k-points, 4 steps) and 6.8 h (36 atoms, 20 k-points, 3 steps) on 32 vCPUs.", "VASP, LAK single point with band energies (18 atoms, 40 k-points, bands at 34 k-points, spin-polarised): 50 min on 16 vCPUs (AMD EPYC).", "Together these used 328 vCPU-hours."]}}